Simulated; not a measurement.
{"fragment": "AlH(CH3)2", "formula": "AlC2H7", "covered_by": "Cl*, 6 in the cell, or 6.6 a nm²", "face": "CoAl(110)", "about": "Part of a network of reactions for the thermal atomic layer deposition of CoAl on itself. The slab was cut from the crystal at rev-vdW-DF2's lattice (a = 2.839 Å), and is 6.2 Å thick, with its lowest 50% of atoms held and Al and Co outermost. It's the face that NiAl and RhAl have lowest in rev-vdW-DF2, and its surface energy is 5% above that of CoAl's own lowest, (210), at the middle of the film's range of chemical potentials. In rev-vdW-DF2's tests of this slab with Cl, CO and an adatom, a finer k-mesh than the energies' moved an energy of adsorption by up to 0.02 eV (0.8%), a wider cell (where the site was the same) by 0.006 eV (0.3%), and more held layers by 0.04 eV (1.9%), where the percentages are of those energies' mean size. The clean slab has no moment in rev-vdW-DF2, but r²SCAN+rVV10 has a magnetic state that is 41 meV an atom lower, which isn't used.", "method": "Plane-wave PAW DFT in our DFT code. rev-vdW-DF2 made the structures and vibrations, from starts that learned potentials proposed, and r²SCAN+rVV10, optB88-vdW and RPBE are single points on those structures. optB88-vdW is close kin to rev-vdW-DF2, so their agreement shows little. RPBE has no dispersion, so it binds large fragments too weakly, to the slab and to each other. A star marks what is adsorbed. Energies are electronic, with no zero-point energy unless they say so. PET-MAD ran with D3 dispersion. The slab is Al32Co32, with its lowest 32 atoms held, in a cell of 0.91 nm² by 25 Å, with a dipole correction. Its k-mesh is 2×2 shifted for structures and 3×3 shifted for energies, which are extrapolated from a Gaussian smearing of 0.2 eV. Each energy had a search for lower electronic states. rev-vdW-DF2's also tested for a magnet, and the other methods have spin only where it found one. In a bond or a structure the slab's atoms are marked (s) and the layer's (l), and z is from the slab's highest atom under the layer alone. Atoms count as bonded within 1.22 times the sum of their covalent radii plus 0.1 Å, and hollows of different stacking aren't told apart. Wavenumbers are with the slab held still, so by the reduced mass the stretch of a bond to one of its atoms is too low, by up to about half where that atom is much the lighter. The layer is held still too, so the stretch of a heavy atom's bond to one of its light atoms can be several times too low. The layer's copies are spectators, and whatever the equation names is added to them. Every structure has that same count, which stay whole on the slab but are arranged anew, and its energy is taken against the layer alone, as its own search arranged it, which needn't be the lowest way. What is added can squeeze the spectators into the rest of a small cell, which can cost more than on a wide face at this coverage. Only a metal atom that is added, bare or in a complex, may bond to spectators, and not if one of its ligands is their like. Any other bond to one counts as another species, and so as another step. Whether such a layer would form, or last at a process's temperature, isn't tested here.", "the_layer_alone_in_rev-vdW-DF2": {"copies_by_their_bonds": {"Cl to 2 Al and 1 Co": 2, "Cl to 1 Al and 2 Co": 2, "Cl to 1 Al and 1 Co": 2}}, "known_errors": ["Against 9 binding energies of H, O and small molecules on Ru, Rh and Ir, derived from measurements, the mean absolute error was 0.33 eV (29% of the mean size) in rev-vdW-DF2, 0.49 (43%) in r²SCAN+rVV10, 0.33 (29%) in optB88-vdW and 0.29 (25%) in RPBE. In rev-vdW-DF2, all of them were too strong. RPBE's error is mostly that of NH₃ and two alkanes, which it binds too weakly or not at all. In rev-vdW-DF2, 7 differences between them of over 0.2 eV (0.61 on average) were 25% off, and 100% had the right sign. So rev-vdW-DF2 missed our pass mark (0.2 eV and 25%, with differences under 50% off and 85% right in sign). Trends between faces are barely tested. No measured case had a halogen, a precursor or a large ligand, or was on Mo or a compound.", "In all 26 whole reactions that were checked against tabulated enthalpies (of metal halides, carbonyls and RuO₄), all four methods put the way from the gaseous precursor to the film too far uphill, by a mean 1.6 to 1.9 eV a molecule (47% to 57% of the mean size). Their spread doesn't show this error, and how it's shared among the steps is unknown.", "That check is of clean faces. Among spectators only two values were checked, water's binding among O on Ru and CO's barrier to burning among O on Rh (with 0.44 of a layer, against the measured 0.5), and the mean absolute error was 0.18 eV (20% of the mean size) in rev-vdW-DF2, 0.33 (37%) in r²SCAN+rVV10, 0.18 (21%) in optB88-vdW and 0.27 (30%) in RPBE. These are too few for a pass.", "A lower arrangement may exist. A fragment that is no step's reactant has seldom had such a start.", "Of 161 random states and tops on covered faces, a search twice as long from another seed found one lower by over 0.1 eV for 29 (18%), by 1.12 eV at most, and only a higher one for 25. It found one for 1 of the 2 that had none.", "In 14 random cases with no spin in the narrower cells, VASP's r²SCAN+rVV10 gave the saddles' heights over their two ends within 0.008 eV of this program's on average (1.0% of their mean size), and 0.04 eV at worst."], "search": "The learned potential PET-MAD relaxed 56 starts, and then 32 changes to the lowest. The starts brought the free molecule down onto the layer or into a hole in it, or took its poses from the clean face, so a lower form may lie behind a barrier. Some were set aside, as it broke up (1 start). Another learned potential relaxed the lowest again. DFT relaxed 6 of the proposed structures.", "reaction": "AlH(CH3)2(g) → AlH(CH3)2*", "its_energy_eV": {"covered": {"rev-vdW-DF2": -1.98, "r²SCAN+rVV10": -2.26, "optB88-vdW": -1.99, "RPBE": -0.9, "range": "1.36 eV, 76% of their mean size (0.28 eV without RPBE)", "signs": "agree"}, "clean": {"rev-vdW-DF2": -2.56, "r²SCAN+rVV10": -2.85, "optB88-vdW": -2.49, "RPBE": -1.82}}, "rise_from_the_clean_face_eV": {"rev-vdW-DF2": 0.58, "r²SCAN+rVV10": 0.6, "optB88-vdW": 0.49, "RPBE": 0.91, "range": "0.42 eV, 65% of their mean size (0.11 eV without RPBE)", "signs": "agree"}, "entrance": "PET-MAD pressed the molecule through the layer onto the slab and lifted it off in several ways, and DFT relaxed only the highest point of the lowest one or two, with the height of its centre held and springs that keep its bonds from stretching far, which can raise it. A point whose layer then moved by over 0.8 Å is passed over, so the easiest way in may be lower. It lay 4.5 Å from the slab, and at -0.24 eV against the free molecule in rev-vdW-DF2. So no clear barrier over the gas was seen, but the potential may hide one further in.", "in_rev-vdW-DF2": {"bonded": "Al to 1 Al and 1 Co; H to 1 Co; Al to a spectator's Cl", "bonded_on_the_clean_face": "Al to 2 Al and 2 Co; H to 1 Co", "bonds_to_the_slab_Å": {"Al1–Co(s)": [2.74], "Al1–Al(s)": [3.12], "H10–Co(s)": [1.54]}, "own_bonds_Å": {"Al1–C2": 1.97, "Al1–C6": 1.97, "Al1–H10": 1.86}, "bader_charge_e": 0.27, "bader_charges_e": {"Al1": 2.22, "C2": -0.72, "C6": -0.69}, "work_function_eV": {"the_layer_alone": 5.31, "with_it": 5.26}, "wavenumbers_cm-1": "76 101 115 131 140 149 185 200 223 446 558 570 619 657 663 705 858 1168 1179 1385 1387 1394 1404 1782 2911 2929 2987 3000 3019 3029", "to_the_nearest_spectators_Å": ["Al1–Cl(l) 2.33", "H5–Cl(l) 2.83", "H3–Cl(l) 2.84"], "structure_Å": "Al1 0.00 0.00 2.47; C2 -1.36 1.28 3.10; H3 -1.53 2.22 2.55; H4 -0.99 1.57 4.10; H5 -2.34 0.80 3.23; C6 0.59 -1.30 3.83; H7 1.40 -1.98 3.50; H8 0.97 -0.73 4.69; H9 -0.25 -1.92 4.17; H10 0.35 -1.27 1.16; Al(s) -0.98 1.62 -0.02; Co(s) -0.12 -0.67 -0.18; Cl(l) 1.81 1.42 2.14; Cl(l) -4.48 1.97 1.80; Cl(l) -2.36 4.84 1.83"}, "doubts": ["Some of these results are doubtful; see the notes after them."], "notes_on_the_results": {"doubts": ["In rev-vdW-DF2 1 of 3 starts of AlH(CH3)2* on the clean face didn't stay as they were. The lowest of those became Al(CH3)* + CH3* + H*, 0.41 eV below the given state, which may be short-lived.", "On PET-MAD 37 of 112 starts of AlH(CH3)2* on the clean face broke up, so it may split as it lands. Its state is only the lowest that stayed whole."]}, "run_times": ["a search for a fragment's layers with the learned potential PET-MAD (80 atoms): 1,915 s on 16 vCPUs (AMD EPYC).", "anneals by molecular dynamics, and relaxations with a learned potential, and not DFT (70 atoms): 101 s on one shared H100.", "relaxations with a learned potential, and not DFT, 2 runs (70 to 80 atoms): 1 to 2 s each on one shared H100.", "rev-vdW-DF2 relaxation of a slab in our DFT code, 10 runs (70 to 80 atoms): 36 to 278 s each on 16 vCPUs (AMD EPYC, Intel Xeon).", "rev-vdW-DF2 single point on a slab in our DFT code, with a search for lower electronic states, 6 runs (70 to 80 atoms): 26 to 2,095 s each on 16 vCPUs (AMD EPYC, Intel Xeon).", "a search for a fragment's poses with the learned potential PET-MAD (74 atoms): 850 s on 16 vCPUs (AMD EPYC).", "a search for a fragment's poses among spectators with the learned potential PET-MAD (80 atoms): 541 s on 16 vCPUs (Intel Xeon).", "r²SCAN+rVV10 single point on a slab in our DFT code, with a search for lower electronic states, 3 runs (70 to 80 atoms): 130 to 256 s each on 16 vCPUs (AMD EPYC, Intel Xeon).", "optB88-vdW single point on a slab in our DFT code, with a search for lower electronic states, 3 runs (70 to 80 atoms): 34 to 57 s each on 16 vCPUs (AMD EPYC, Intel Xeon).", "RPBE single point on a slab in our DFT code, with a search for lower electronic states, 3 runs (70 to 80 atoms): 23 to 29 s each on 16 vCPUs (AMD EPYC).", "rev-vdW-DF2 force constants of an adsorbate by finite differences in our DFT code, 2 runs (80 atoms): 499 to 778 s each on 16 vCPUs (Intel Xeon).", "rev-vdW-DF2 relaxation with a molecule's height held in our DFT code, with the learned potential PET-MAD choosing the steps, 2 runs (80 atoms): 53 to 266 s each on 16 vCPUs (Intel Xeon)."]}